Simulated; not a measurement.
{"step": "CH3C(O)2CHC(CH)O* + O* → CH3C(O)2CC(CH)O* + OH*", "face": "Ru(10-15)", "about": "Part of a network of reactions for the thermal atomic layer deposition of Ru on itself. The slab was cut from the crystal at rev-vdW-DF2's lattice (a = 2.711, c = 4.276 Å), and is 7.2 Å thick, with its lowest 50% of atoms held. It has narrow (0001) terraces, between steps of both close-packed sorts. In rev-vdW-DF2's tests of this slab with Cl, CO and an adatom, a finer k-mesh than the energies' moved an energy of adsorption by up to 0.01 eV (0.6%), a wider cell (where the site was the same) by 0.01 eV (0.6%), and more held layers by 0.13 eV (7.0%), where the percentages are of those energies' mean size.", "method": "Plane-wave PAW DFT in our DFT code. rev-vdW-DF2 made the structures and vibrations, from starts that learned potentials proposed, and r²SCAN+rVV10, optB88-vdW and RPBE are single points on those structures. optB88-vdW is close kin to rev-vdW-DF2, so their agreement shows little, and RPBE has no dispersion, so it binds large fragments too weakly. A star marks what is adsorbed. Each fragment is alone in its cell on a clean face, where a film that grows is crowded and rough. Energies are electronic, with no zero-point energy unless they say so. The slab is Ru80, with its lowest 40 atoms held, in a cell of 1.35 nm² by 25 Å, with a dipole correction. Its k-mesh is 2×2 shifted for structures and 3×3 for energies, which are extrapolated from a Gaussian smearing of 0.2 eV. Each energy had a search for lower electronic states. rev-vdW-DF2's also tested for a magnet, and the other methods have spin only where it found one. Wavenumbers are with the slab held still, so by the reduced mass the stretch of a bond to one of its atoms is too low, by up to about half where that atom is much the lighter. Reactants and products are each at their lowest found, and apart, from runs that aren't among those timed here. Atoms count as bonded within 1.22 times the sum of their covalent radii plus 0.1 Å, and hollows of different stacking aren't told apart.", "search": "The learned potential PET-MAD began 18 scans and 40 guesses with the bonds half made, and refined the lowest, which it also tried at 24 other places. Another learned potential climbed from 32 copies of the lowest tops. DFT tried 4 of the lowest paths, and a lower one may exist. Moves between sites and conformers are taken to be faster than the step. One calculator jumped between all these structures, which is the likely cause of any warning on its trajectory's energy.", "known_errors": ["Against 15 barriers of small molecules on Ru, Rh, Ir and NiAl, derived from measurements (three are those of functionals that match molecular beams, one of them RPBE), the mean absolute error was 0.41 eV (46% of the mean size) in rev-vdW-DF2, 0.50 (55%) in r²SCAN+rVV10, 0.35 (39%) in optB88-vdW and 0.16 (18%) in RPBE. On average rev-vdW-DF2 put the 7 from the gas 0.56 eV (77%) too low, the 5 splittings on the surface 0.29 eV (31%) too low and the 3 recombinations 0.28 eV (22%) too high. In rev-vdW-DF2, 29 differences between them of over 0.2 eV (0.87 on average) were 58% off, and 86% had the right sign. So rev-vdW-DF2 missed our pass mark (0.2 eV and 25%, with differences under 50% off and 85% right in sign). RPBE met it. Trends between faces are barely tested. No measured case had a halogen, a precursor or a large ligand, or was on Mo or a silicide.", "A random 162 steps were searched again on PET-MAD alone, about three times as hard and from another seed. In rev-vdW-DF2 its top was over 0.1 eV lower (about 14% of a typical barrier) in 24, and that much higher in 11. Only 10 of the lower ones were converged saddles that lead to the products, and those were at most 0.5 eV lower.", "As a test of the program alone, VASP made r²SCAN+rVV10 single points on the same structures for 1099 steps of smaller fragments without spin. Its barriers differed from our DFT code's by a mean 0.004 eV (0.6% of their mean size), and by at most 0.03."], "outcome": "The top is a saddle that was converged on DFT's forces, with a negative curvature along its mode. DFT relaxations from its two sides gave the structures before and after it. Those could stop at 0.05 eV/Å, so either may be a shelf and no true minimum.", "top_above_the_reactants_eV": {"rev-vdW-DF2": 1.79, "r²SCAN+rVV10": 1.92, "optB88-vdW": 1.85, "RPBE": 1.94, "range": "0.15 eV, 8% of their mean size (0.13 eV without RPBE)"}, "reaction_energy_eV": {"rev-vdW-DF2": 0.1, "r²SCAN+rVV10": 0.07, "optB88-vdW": 0.13, "RPBE": 0.2, "range": "0.13 eV, 104% of their mean size (0.06 eV without RPBE)", "signs": "agree"}, "rates": {"about": "By transition-state theory, at kT/h over the highest in free energy of the top and the two sides, with no tunnelling, diffusion or count of equivalent paths. Where two fragments meet, a constant is per site, and is to be multiplied by both coverages. The adsorbate's atoms vibrate harmonically on a rigid slab, with imaginary modes and those under 50 cm⁻¹ raised to that, which understates the entropy of what is loosely bound.", "°C": [200, 300, 400], "forward": {"rev-vdW-DF2_zero_point_change_to_the_top_eV": -0.17, "rev-vdW-DF2_prefactor_over_the_top_at_300_°C_per_s": "7.5e+12", "log10_rate_constant_per_s": {"rev-vdW-DF2": [-4.5, -1.4, 0.7], "r²SCAN+rVV10": [-5.9, -2.5, -0.2], "optB88-vdW": [-5.1, -1.9, 0.3], "RPBE": [-6.1, -2.7, -0.3], "range": [1.6, 1.3, 1.0], "range_without_RPBE": [1.4, 1.1, 0.9]}}, "backward": {"rev-vdW-DF2_zero_point_change_to_the_top_eV": -0.13, "rev-vdW-DF2_prefactor_over_the_top_at_300_°C_per_s": "3.3e+12", "log10_rate_constant_per_s": {"rev-vdW-DF2": [-4.2, -1.2, 0.8], "r²SCAN+rVV10": [-5.8, -2.6, -0.3], "optB88-vdW": [-4.4, -1.5, 0.6], "RPBE": [-4.7, -1.7, 0.5], "range": [1.6, 1.4, 1.1], "range_without_RPBE": [1.6, 1.4, 1.1]}}}, "in_rev-vdW-DF2": {"apart": {"CH3C(O)2CHC(CH)O*": "C to 2 Ru; O to 2 Ru; C to 1 Ru; O to 1 Ru (×2)", "O*": "O to 2 Ru", "CH3C(O)2CC(CH)O*": "C to 2 Ru (×2); C to 1 Ru; O to 1 Ru (×2); O to 2 Ru", "OH*": "O to 2 Ru"}, "along_the_path": {"before": {"eV_against_the_top_on_the_structures_mesh": -1.57, "parting_C5–H6_Å": 1.1, "forming_H6–O14_Å": 2.49, "bonded": "C to 2 Ru; O to 2 Ru; C to 1 Ru; O to 1 Ru (×2); O to 3 Ru"}, "top": {"eV_against_the_top_on_the_structures_mesh": 0.0, "parting_C5–H6_Å": 1.59, "forming_H6–O14_Å": 1.13, "bonded": "C to 2 Ru; O to 2 Ru (×2); C to 1 Ru; O to 1 Ru (×2)"}, "after": {"eV_against_the_top_on_the_structures_mesh": -0.18, "parting_C5–H6_Å": 3.38, "forming_H6–O14_Å": 0.97, "bonded": "C to 2 Ru; O to 2 Ru; C to 1 Ru; O to 1 Ru (×2); O to 3 Ru"}}, "at_the_top": {"bonds_to_the_slab_Å": {"C1–Ru(s)": [2.02, 2.19], "O4–Ru(s)": [2.13, 2.14], "C5–Ru(s)": [2.05], "O12–Ru(s)": [2.0], "O13–Ru(s)": [1.92], "O14–Ru(s)": [2.07, 2.1]}, "own_bonds_Å": {"C1–C3": 1.44, "C3–O4": 1.37, "C3–C5": 1.44, "C5–C7": 1.55, "C7–C8": 1.52, "C7–O12": 1.42, "C7–O13": 1.43}, "bader_charge_e": -2.42, "bader_charges_e": {"C1": -0.35, "C3": 0.48, "O4": -1.02, "C5": -0.3, "C7": 0.94, "C8": 0.04, "O12": -0.94, "O13": -0.93, "O14": -0.97}, "work_function_eV": {"clean": 4.87, "with_it": 4.99}, "d_band_centre_of_the_bonded_atoms_when_clean_eV": -1.45, "largest_move_of_a_slab_atom_Å": 0.11, "wavenumbers_cm-1": "829i 127 154 191 209 224 240 249 275 309 331 360 369 441 473 517 550 570 584 613 658 677 742 762 805 846 896 1042 1052 1062 1114 1136 1166 1226 1302 1343 1422 1426 2958 2981 3035 3042", "structure_Å": "C1 0.00 0.00 0.70; H2 -0.45 0.83 1.26; C3 -0.67 -1.26 0.87; O4 0.04 -2.42 0.64; C5 -2.06 -1.40 1.20; H6 -2.56 -2.90 1.44; C7 -2.84 -0.27 1.91; C8 -2.50 -0.13 3.39; H9 -3.08 0.70 3.82; H10 -2.76 -1.06 3.91; H11 -1.43 0.07 3.51; O12 -2.58 0.97 1.26; O13 -4.23 -0.55 1.78; O14 -3.04 -3.89 1.21; Ru(s) -0.54 0.03 -1.42; Ru(s) 1.80 0.26 -0.17; Ru(s) -0.28 -2.71 -1.45; Ru(s) 2.03 -2.42 -0.14; Ru(s) -2.62 -1.56 -0.76; Ru(s) -2.93 1.10 -0.70; Ru(s) -4.94 -0.50 0.00; Ru(s) -2.36 -4.30 -0.73; Ru(s) -4.57 -3.24 -0.02"}}, "run_times": ["a search for a fragment's poses with the learned potential PET-MAD (93 atoms): 815 s on 16 vCPUs (Intel Xeon).", "a search for a step's saddles with the learned potential PET-MAD (94 atoms): 1,644 s on 16 vCPUs (Intel Xeon).", "rev-vdW-DF2 search for a saddle and its ends in our DFT code, with the learned potential PET-MAD choosing the steps, 2 runs (94 atoms): 732 to 2,533 s each on 16 vCPUs (AMD EPYC, Intel Xeon).", "rev-vdW-DF2 relaxation of a slab in our DFT code (80 atoms): 45 s on 16 vCPUs (AMD EPYC).", "rev-vdW-DF2 single point on a slab in our DFT code, with a search for lower electronic states, 3 runs (80 to 94 atoms): 31 to 503 s each on 16 vCPUs (AMD EPYC).", "r²SCAN+rVV10 single point on a slab in our DFT code, with a search for lower electronic states, 2 runs (80 to 94 atoms): 170 to 267 s each on 16 vCPUs (AMD EPYC).", "optB88-vdW single point on a slab in our DFT code, with a search for lower electronic states, 2 runs (80 to 94 atoms): 45 to 124 s each on 16 vCPUs (AMD EPYC).", "RPBE single point on a slab in our DFT code, with a search for lower electronic states, 2 runs (80 to 94 atoms): 39 to 74 s each on 16 vCPUs (AMD EPYC).", "searches for saddles and their ends with a learned potential, and not DFT (94 atoms): 26 s on one shared H100.", "rev-vdW-DF2 force constants of an adsorbate by finite differences in our DFT code, 3 runs (94 atoms): 634 to 1,056 s each on 16 vCPUs (AMD EPYC, Intel Xeon)."]}